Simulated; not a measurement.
{"formula": "Hg2GeSiP4", "space_group": "I-4", "property": "electronic permittivity and Born charges", "method": {"name": "HSE06 perturbation theory, with the ions held, on the structure from r²SCAN", "program": "dft", "known_error": "In our tests of HSE06 on 19 crystals without moments, the electronic permittivity was typically 2% from the measured one, and at worst 35% too low."}, "notes": ["Those differ slightly, which adds to the error of any difference between the runs, and can by itself fail a check.", "The indices and the reflectance, at normal incidence, hold well below the gap and above the vibrations, and the polarisability is by Clausius and Mossotti's relation. A single permittivity is a mean over directions, and the single index and the reflectance follow from the mean electronic permittivity. The principal indices are listed lowest first, and the birefringence is their spread.", "Tensors have x along a and y in the plane of a and b, and a Born tensor is that of the atom at its site's listed position, with a row for each direction of the field. An element's sites are numbered in the structure's order.", "The structure's stability wasn't tested in HSE06.", "The values leave out spin–orbit coupling."], "caution": "Some of these results are doubtful; see the notes after them.", "values": {"electronic_permittivity": 11.6, "refractive_index": 3.41, "principal_refractive_indices": [3.375, 3.425, 3.425], "birefringence": 0.05, "reflectance_below_the_gap": 0.298, "electronic_polarisability_Å3_per_formula_unit": 32.4, "electronic_permittivity_tensor": [[11.7, 0, 0], [0, 11.7, 0], [0, 0, 11.4]], "born_charges_e": [{"site": "Hg1", "mean": 2.35, "tensor": [[2.43, -0.14, 0], [0.14, 2.43, 0], [0, 0, 2.19]]}, {"site": "Hg2", "mean": 2.31, "tensor": [[2.49, 0.14, 0], [-0.14, 2.49, 0], [0, 0, 1.97]]}, {"site": "Ge", "mean": 2.32, "tensor": [[2.26, 0.19, 0], [-0.19, 2.26, 0], [0, 0, 2.44]]}, {"site": "Si", "mean": 2.17, "tensor": [[2.16, 0.01, 0], [-0.01, 2.16, 0], [0, 0, 2.21]]}, {"site": "P", "mean": -2.29, "tensor": [[-2.32, 0.06, 0.2], [0.17, -2.35, -0.37], [0.21, -0.22, -2.2]]}]}, "structure": {"cell": {"a": 5.691, "c": 10.748}, "sites": [["Hg", "2a", 0, 0, 0], ["Hg", "2c", 0, 0.5, 0.25], ["Ge", "2b", 0, 0, 0.5], ["Si", "2d", 0, 0.5, 0.75], ["P", "8g", 0.2124, 0.2562, 0.628]], "relaxed_in": "r²SCAN", "starting_structure": "a calculated one from the Open Quantum Materials Database"}, "ground_state": {"method": "r²SCAN", "program": "dft", "energy_above_hull_meV_per_atom": 4, "magnetic_order": "none"}, "notes_on_the_results": {"notes": ["Where the gap without exact exchange is narrow or closed, as it is here, HSE06's electronic permittivity can be far off.", "The remaining notes are on the crystal's structure and ground state.", "Without spin–orbit coupling, a narrow gap in r²SCAN of a compound of Sb, Te, Hg or Tl can be too wide as well as too narrow."]}, "run_times": {"this_property": ["HSE06 single point (8 atoms, 4×4×4 k-mesh): 19 s on 16 vCPUs (AMD EPYC).", "HSE06 DFPT permittivity and Born charges with their ground state (8 atoms, 4×4×4 k-mesh): 7.6 min on 16 vCPUs (AMD EPYC).", "HSE06 DFPT permittivity and Born charges with their ground state (8 atoms, 6×6×6 k-mesh, 10×10×10 non-uniform k-mesh for the field's response in a reduced basis, 3×3×3 k-mesh for the exact exchange in that response): 17 min on 32 vCPUs (AMD EPYC).", "r²SCAN DFPT permittivity and Born charges with their ground state (8 atoms, 4×4×4 k-mesh): 35 s on 16 vCPUs (AMD EPYC).", "r²SCAN DFPT permittivity and Born charges with their ground state (8 atoms, 128 k-points, 432-point k-mesh for the density and further k-points of its own for the field's response): 77 s on 16 vCPUs (AMD EPYC).", "Together these used 12 vCPU-hours."]}}